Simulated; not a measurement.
{"material": "Cu₃Au(111) on Na₂O(110) (antifluorite structure)", "family": "metal films on oxides and halides", "design": {"metal": "Cu3Au(111)", "substrate": "Na2O(110)"}, "interface": "Cu₃Au(111) on Na₂O(110) (antifluorite structure)", "metal_structure": "L1₂", "model": "A clean film on a clean face, at 0 K. It is strained to a common cell with at least six of its atoms to a layer, and never to a smaller one or a multiple of that, even where the two lattices match, so it usually meets the face at many different sites. The work of adhesion is the work to part them, or twice the metal's surface energy if that is less. The contact angle follows from it by the Young–Dupré equation.", "method": "r²SCAN+rVV10 with PAW at 450 eV, in the DFT code. The learned potential PET-MAD searched for the face's reconstruction and the film's placing, and DFT relaxed the lowest that it found, with the ceramic's lower half held and the film's outer layers rigid. There is no dipole correction. Each material's crystal and surface energy, and an insulator's band edges, were calculated once beforehand, and aren't among this design's timed runs.", "check_against_measurements": {"summary": "The work of adhesion was compared with published wetting, mostly read at second hand (Harding 1970, Ogino 1973, Li 1992, Gladkikh 2015, and others). Nearly all is of liquid drops, whose works were divided by 0.78, the median ratio of the liquids' measured tensions to the calculated surface energies. On 46 pairs, changes were 0.73 J/m² off, against 0.84 for predicting none, but changes of substrate alone were no better than predicting none, and Fe, Co and Ni on silica came out about 1 J/m² too low. So the least change is supported only for a change of metal. A single contact angle, fitted to all pairs, does better, at 0.60. Pairs that reacted in the laboratory were left out, though some are allowed here, such as Ti on MgO. The angle was not scored, and the height and the barrier are unchecked. Three pairs that were found later, on Y₂O₃ and BaTiO₃, were missed by 0.4 to 0.6 J/m², and leave those figures nearly as they are. Only 16 of the listed crystals were compared, so the rest are unchecked, as are films of Sb, Bi and compounds.", "properties": {"work of adhesion": {"bar": "missed, with an error in a change of 0.73 J/m² where at most 0.45 was allowed, and 73% of signs right where 80% were needed", "least_change_taken_as_resolved": "0.8 J/m²"}}, "failed": {"a work of adhesion's change between two substrates": "an error in a change of 0.68 J/m², against a bar of 0.45 and 0.60 for predicting no change"}}, "known_limit": "The work to part is the strained film's, while the metal's surface energy is the unstrained one. The contact angle, the cap on the work of adhesion and any interface energy therefore mix the two, and may be biased where the strain changes the film's area by over 5%, as it does in this cell. The size of that bias wasn't calculated.", "warnings": ["A barrier below about 1 eV may be no barrier at all, since r²SCAN's Fermi level stops near its own conduction edge, which lies up to 0.8 eV below HSE06's.", "The film is perfectly ordered, and none of its elements is let gather at a face. Its contact angle is only formal."], "caution": "Some of these results are doubtful; see the notes after them.", "work_of_adhesion_J_per_m2": 1.12, "work_to_part_J_per_m2": 1.12, "work_to_part_before_sides_relax_J_per_m2": 1.81, "work_to_part_by_PET_MAD_J_per_m2": 0.94, "given_back_as_sides_relax_J_per_m2": {"film": 0.61, "ceramic": 0.08}, "contact_angle_degrees": 108, "metal_surface_energy_J_per_m2": 1.63, "ceramic_surface_energy_mean_of_both_faces_J_per_m2": 0.77, "first_layer_above_highest_ceramic_atom_angstrom": 2.22, "first_layer_to_nearest_ceramic_atom": {"Au–Na": {"least_angstrom": 2.72, "mean_angstrom": 2.83, "film_atoms": 4, "film_atoms_near_the_least": 4, "near_means_within_angstrom": 0.35}, "Au–O": {"least_angstrom": 3.39, "mean_angstrom": 3.49, "film_atoms": 4, "film_atoms_near_the_least": 4, "near_means_within_angstrom": 0.35}, "Cu–Na": {"least_angstrom": 2.67, "mean_angstrom": 2.83, "film_atoms": 12, "film_atoms_near_the_least": 11, "near_means_within_angstrom": 0.35}, "Cu–O": {"least_angstrom": 1.89, "mean_angstrom": 2.92, "film_atoms": 12, "film_atoms_near_the_least": 5, "near_means_within_angstrom": 0.35}}, "in_the_top_angstrom_of_a_cell_of_the_bare_face": "2 Na and 1 O", "area_angstrom2": 106.1, "film_principal_strains": [0.0639, 0.0424], "angle_as_laid_between_film_shortest_in_plane_bond_and_face_shortest_repeat_degrees": 29.5, "k_mesh": [5, 2, 1], "electron_barrier_with_HSE06_edges_eV": 0.98, "ceramic_HSE06_gap_on_its_mesh_eV": 3.55, "barrier_range_over_the_middle_atoms_eV": 0.21, "barrier_definition": "The bulk's HSE06 conduction edge, lined up on the electrostatic potential at the slab's middle atoms, less the slab's r²SCAN+rVV10 Fermi level. The range is the span of those atoms' line-ups. That span is between single sites of a thin, relaxed slab, and isn't the mean's error. In 173 test designs the innermost atoms alone moved the mean by at most about 0.25 eV.", "bulk_HSE06_and_r2SCAN_edges_seconds_on_16_CPUs": 11, "crystals": ["Na₂O is indexed in Fm-3m, with a = 5.478 Å, as DFT relaxed it. It started from the Crystallography Open Database's entry 1010876, which PET-MAD relaxed first.", "Cu₃Au is indexed in Pm-3m, with a = 3.716 Å, as DFT relaxed it. It started from the Crystallography Open Database's entry 9013496, which PET-MAD relaxed first."], "structure_relaxed_by_PET_MAD": {"cell_angstrom": [[0.0, 5.478, 0.0], [-19.367, 0.0, 0.0], [0.0, 0.0, 27.479]], "elements": ["Na", "Na", "Na", "Na", "Na", "Na", "Na", "Na", "Na", "Na", "O", "O", "O", "O", "O", "Na", "Na", "Na", "Na", "Na", "O", "O", "O", "O", "O", "Na", "Na", "Na", "Na", "Na", "Na", "Na", "Na", "Na", "Na", "Na", "Na", "Na", "Na", "Na", "O", "O", "O", "O", "O", "Na", "Na", "Na", "Na", "Na", "Na", "Na", "Na", "Na", "Na", "O", "O", "O", "O", "O", "Na", "Na", "Na", "Na", "Na", "Na", "Na", "Na", "Na", "Na", "O", "O", "O", "O", "O", "Cu", "Cu", "Cu", "Cu", "Cu", "Cu", "Cu", "Cu", "Cu", "Cu", "Cu", "Cu", "Au", "Au", "Au", "Au", "Cu", "Cu", "Cu", "Cu", "Cu", "Cu", "Cu", "Cu", "Cu", "Cu", "Cu", "Cu", "Au", "Au", "Au", "Au", "Cu", "Cu", "Cu", "Cu", "Cu", "Cu", "Cu", "Cu", "Cu", "Cu", "Cu", "Cu", "Au", "Au", "Au", "Au", "Cu", "Cu", "Cu", "Cu", "Cu", "Cu", "Cu", "Cu", "Cu", "Cu", "Cu", "Cu", "Au", "Au", "Au", "Au"], "positions_angstrom": [[-13.555, 4.205, 5.503], [-9.682, 4.205, 5.503], [-5.808, 4.205, 5.503], [-1.935, 4.205, 5.503], [-17.428, 4.205, 5.503], [-13.558, 1.254, 5.5], [-9.685, 1.254, 5.5], [-5.811, 1.254, 5.5], [-1.938, 1.254, 5.5], [-17.432, 1.254, 5.5], [-15.494, 5.47, 5.656], [-11.62, 5.47, 5.656], [-7.747, 5.47, 5.656], [-3.873, 5.47, 5.656], [0.0, 5.47, 5.656], [-15.494, 1.364, 7.475], [-11.62, 1.364, 7.475], [-7.747, 1.364, 7.475], [-3.874, 1.364, 7.475], [-0.0, 1.364, 7.475], [-13.559, 2.734, 7.404], [-9.685, 2.734, 7.404], [-5.812, 2.734, 7.404], [-1.938, 2.734, 7.404], [-17.432, 2.734, 7.404], [-15.491, 4.097, 7.477], [-11.618, 4.097, 7.477], [-7.744, 4.097, 7.477], [-3.871, 4.097, 7.477], [-19.364, 4.097, 7.477], [-13.557, 4.108, 9.41], [-9.684, 4.108, 9.41], [-5.81, 4.108, 9.41], [-1.937, 4.108, 9.41], [-17.43, 4.108, 9.41], [-13.557, 1.37, 9.41], [-9.684, 1.37, 9.41], [-5.81, 1.37, 9.41], [-1.937, 1.37, 9.41], [-17.43, 1.37, 9.41], [-15.494, 0.0, 9.41], [-11.62, 0.0, 9.41], [-7.747, 0.0, 9.41], [-3.873, 0.0, 9.41], [0.0, 0.0, 9.41], [-15.509, 1.418, 11.328], [-11.635, 1.422, 11.329], [-7.768, 1.395, 11.326], [-3.898, 1.341, 11.339], [0.045, 1.352, 11.315], [-15.463, 4.135, 11.331], [-11.627, 4.138, 11.372], [-7.802, 4.101, 11.319], [-3.839, 4.041, 11.311], [-19.334, 4.069, 11.314], [-13.564, 2.782, 11.399], [-9.705, 2.768, 11.38], [-5.818, 2.736, 11.368], [-1.908, 2.702, 11.367], [-17.417, 2.748, 11.359], [-13.576, 4.178, 13.365], [-9.728, 4.168, 13.368], [-5.823, 4.243, 13.141], [-1.849, 4.077, 13.266], [-17.32, 4.152, 13.217], [-13.586, 1.396, 13.297], [-9.743, 1.417, 13.296], [-5.838, 1.433, 13.354], [-1.906, 1.27, 13.202], [-17.479, 1.422, 13.337], [-15.53, 5.593, 13.275], [-11.634, 5.563, 13.294], [-7.814, 5.511, 13.204], [-3.835, 5.39, 13.211], [0.106, 5.401, 13.257], [-3.881, 7.812, 15.642], [-18.961, 5.027, 15.205], [-13.724, 7.323, 15.975], [-7.89, 5.495, 15.102], [-5.788, 6.244, 16.027], [-20.903, 3.544, 15.878], [-15.727, 5.884, 15.246], [-11.628, 5.803, 15.265], [-3.821, 5.016, 15.16], [-18.664, 7.998, 15.82], [-13.721, 4.742, 15.987], [-8.741, 7.868, 15.84], [-6.284, 3.426, 15.745], [-21.012, 6.383, 15.885], [-16.018, 3.19, 15.66], [-11.258, 8.502, 15.577], [-5.588, 4.743, 17.881], [-20.039, 7.581, 17.872], [-15.357, 4.824, 17.77], [-10.352, 7.37, 17.757], [-7.91, 3.482, 17.84], [-3.491, 6.197, 17.593], [-17.59, 3.505, 17.782], [-12.548, 6.088, 17.739], [-5.584, 7.679, 17.916], [-19.941, 4.847, 17.739], [-15.32, 7.52, 17.838], [-10.353, 4.765, 17.57], [-7.975, 6.129, 17.64], [-3.156, 3.556, 17.792], [-17.642, 6.188, 17.506], [-12.799, 3.378, 17.865], [-7.135, 7.56, 19.833], [-21.66, 4.821, 19.833], [-16.818, 7.56, 19.833], [-11.976, 4.821, 19.833], [-4.714, 3.451, 19.833], [-19.239, 6.19, 19.833], [-14.397, 3.451, 19.833], [-9.556, 6.19, 19.833], [-7.135, 4.821, 19.833], [-21.66, 7.56, 19.833], [-16.818, 4.821, 19.833], [-11.976, 7.56, 19.833], [-4.714, 6.19, 19.833], [-19.239, 3.451, 19.833], [-14.397, 6.19, 19.833], [-9.556, 3.451, 19.833], [-3.907, 7.56, 21.979], [-18.432, 4.821, 21.979], [-13.59, 7.56, 21.979], [-8.748, 4.821, 21.979], [-6.328, 6.19, 21.979], [-20.853, 3.451, 21.979], [-16.011, 6.19, 21.979], [-11.169, 3.451, 21.979], [-3.907, 4.821, 21.979], [-18.432, 7.56, 21.979], [-13.59, 4.821, 21.979], [-8.748, 7.56, 21.979], [-6.328, 3.451, 21.979], [-20.853, 6.19, 21.979], [-16.011, 3.451, 21.979], [-11.169, 6.19, 21.979]]}, "structure_relaxed_by_DFT": {"cell_angstrom": [[0.0, 5.478, 0.0], [-19.367, 0.0, 0.0], [0.0, 0.0, 27.479]], "elements": ["Na", "Na", "Na", "Na", "Na", "Na", "Na", "Na", "Na", "Na", "O", "O", "O", "O", "O", "Na", "Na", "Na", "Na", "Na", "O", "O", "O", "O", "O", "Na", "Na", "Na", "Na", "Na", "Na", "Na", "Na", "Na", "Na", "Na", "Na", "Na", "Na", "Na", "O", "O", "O", "O", "O", "Na", "Na", "Na", "Na", "Na", "Na", "Na", "Na", "Na", "Na", "O", "O", "O", "O", "O", "Na", "Na", "Na", "Na", "Na", "Na", "Na", "Na", "Na", "Na", "O", "O", "O", "O", "O", "Cu", "Cu", "Cu", "Cu", "Cu", "Cu", "Cu", "Cu", "Cu", "Cu", "Cu", "Cu", "Au", "Au", "Au", "Au", "Cu", "Cu", "Cu", "Cu", "Cu", "Cu", "Cu", "Cu", "Cu", "Cu", "Cu", "Cu", "Au", "Au", "Au", "Au", "Cu", "Cu", "Cu", "Cu", "Cu", "Cu", "Cu", "Cu", "Cu", "Cu", "Cu", "Cu", "Au", "Au", "Au", "Au", "Cu", "Cu", "Cu", "Cu", "Cu", "Cu", "Cu", "Cu", "Cu", "Cu", "Cu", "Cu", "Au", "Au", "Au", "Au"], "positions_angstrom": [[-13.555, 4.205, 5.503], [-9.682, 4.205, 5.503], [-5.808, 4.205, 5.503], [-1.935, 4.205, 5.503], [-17.428, 4.205, 5.503], [-13.558, 1.254, 5.5], [-9.685, 1.254, 5.5], [-5.811, 1.254, 5.5], [-1.938, 1.254, 5.5], [-17.432, 1.254, 5.5], [-15.494, 5.47, 5.656], [-11.62, 5.47, 5.656], [-7.747, 5.47, 5.656], [-3.873, 5.47, 5.656], [0.0, 5.47, 5.656], [-15.494, 1.364, 7.475], [-11.62, 1.364, 7.475], [-7.747, 1.364, 7.475], [-3.874, 1.364, 7.475], [-0.0, 1.364, 7.475], [-13.559, 2.734, 7.404], [-9.685, 2.734, 7.404], [-5.812, 2.734, 7.404], [-1.938, 2.734, 7.404], [-17.432, 2.734, 7.404], [-15.491, 4.097, 7.477], [-11.618, 4.097, 7.477], [-7.744, 4.097, 7.477], [-3.871, 4.097, 7.477], [-19.364, 4.097, 7.477], [-13.557, 4.108, 9.41], [-9.684, 4.108, 9.41], [-5.81, 4.108, 9.41], [-1.937, 4.108, 9.41], [-17.43, 4.108, 9.41], [-13.557, 1.37, 9.41], [-9.684, 1.37, 9.41], [-5.81, 1.37, 9.41], [-1.937, 1.37, 9.41], [-17.43, 1.37, 9.41], [-15.494, 0.0, 9.41], [-11.62, 0.0, 9.41], [-7.747, 0.0, 9.41], [-3.873, 0.0, 9.41], [0.0, 0.0, 9.41], [-15.515, 1.435, 11.343], [-11.633, 1.435, 11.339], [-7.766, 1.409, 11.336], [-3.886, 1.34, 11.344], [0.046, 1.35, 11.334], [-15.468, 4.155, 11.334], [-11.625, 4.151, 11.378], [-7.809, 4.113, 11.332], [-3.845, 4.04, 11.314], [-19.328, 4.069, 11.32], [-13.566, 2.793, 11.384], [-9.704, 2.776, 11.369], [-5.819, 2.74, 11.354], [-1.908, 2.708, 11.357], [-17.417, 2.756, 11.354], [-13.58, 4.192, 13.362], [-9.741, 4.19, 13.394], [-5.834, 4.244, 13.145], [-1.855, 4.119, 13.24], [-17.313, 4.164, 13.236], [-13.582, 1.418, 13.294], [-9.745, 1.438, 13.31], [-5.809, 1.437, 13.357], [-1.906, 1.315, 13.247], [-17.481, 1.437, 13.373], [-15.53, 5.608, 13.246], [-11.638, 5.581, 13.267], [-7.825, 5.527, 13.187], [-3.841, 5.398, 13.184], [0.113, 5.422, 13.222], [-3.911, 7.828, 15.647], [-19.05, 5.023, 15.154], [-13.723, 7.286, 15.974], [-7.867, 5.532, 15.08], [-5.78, 6.226, 16.036], [-20.946, 3.545, 15.857], [-15.668, 5.86, 15.214], [-11.667, 5.801, 15.233], [-3.818, 5.014, 15.128], [-18.686, 8.062, 15.842], [-13.708, 4.69, 15.978], [-8.792, 7.887, 15.855], [-6.319, 3.413, 15.734], [-21.048, 6.388, 15.928], [-16.016, 3.164, 15.668], [-11.291, 8.504, 15.577], [-5.622, 4.709, 17.873], [-20.017, 7.584, 17.859], [-15.353, 4.844, 17.74], [-10.364, 7.365, 17.758], [-7.913, 3.476, 17.833], [-3.609, 6.142, 17.518], [-17.548, 3.507, 17.793], [-12.552, 6.066, 17.733], [-5.593, 7.68, 17.898], [-19.882, 4.812, 17.687], [-15.302, 7.526, 17.838], [-10.357, 4.759, 17.588], [-7.98, 6.13, 17.621], [-3.15, 3.531, 17.794], [-17.635, 6.206, 17.475], [-12.798, 3.354, 17.854], [-7.128, 7.55, 19.805], [-21.654, 4.811, 19.805], [-16.812, 7.55, 19.805], [-11.97, 4.811, 19.805], [-4.708, 3.442, 19.805], [-19.233, 6.181, 19.805], [-14.391, 3.442, 19.805], [-9.549, 6.181, 19.805], [-7.128, 4.811, 19.805], [-21.654, 7.55, 19.805], [-16.812, 4.811, 19.805], [-11.97, 7.55, 19.805], [-4.708, 6.181, 19.805], [-19.233, 3.442, 19.805], [-14.391, 6.181, 19.805], [-9.549, 3.442, 19.805], [-3.9, 7.55, 21.95], [-18.426, 4.811, 21.95], [-13.584, 7.55, 21.95], [-8.742, 4.811, 21.95], [-6.321, 6.181, 21.95], [-20.847, 3.442, 21.95], [-16.005, 6.181, 21.95], [-11.163, 3.442, 21.95], [-3.9, 4.811, 21.95], [-18.426, 7.55, 21.95], [-13.584, 4.811, 21.95], [-8.742, 7.55, 21.95], [-6.321, 3.442, 21.95], [-20.847, 6.181, 21.95], [-16.005, 3.442, 21.95], [-11.163, 6.181, 21.95]]}, "notes_on_the_results": {"warnings": ["The first layer's atoms have moved sideways against one another by 0.9 Å in rms, so that layer has turned or rearranged under the rest of the film, and the results are for that structure. In PET-MAD this placing takes 0.94 J/m² to part, against a median of 0.89 for all 16."]}, "run_times": ["search of a film's placings with PET-MAD (139 atoms): 175 s on 16 vCPUs (AMD EPYC).", "r²SCAN+rVV10 relaxation of a slab, 5 runs (64 to 139 atoms): 35 to 2,634 s each on 16 vCPUs (AMD EPYC).", "r²SCAN+rVV10 levels of a slab (139 atoms): 284 s on 16 vCPUs (AMD EPYC)."]}